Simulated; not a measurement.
{"film": "amorphous In–Ga–Zn oxide (In:Ga:Zn = 2:3:1)", "defect": "one added H", "method": "Plane-wave PAW DFT in VASP 6.6.1, with the potentials In_d, Ga_d_GW, Zn, O and H, at 450 eV, in a periodic amorphous cell of about 72 metal atoms, made self-consistent at the one k-point (¼, ¼, ¼). Each run begins with a rough one in PBEsol, which in a charged cell gives a BRMIX warning, as it starts from neutral atoms. Every run is a single point at a structure that r²SCAN relaxed in our DFT code, in a cell that a learned potential had quenched. A defect's structure is a minimum from a search about one site. It needn't be the lowest there, nor its charge the stable one. The cell has one defect for about 100 O, and a uniform background cancels any charge. Its O are matched to the perfect film's by the least movement, which also names any vacant site, and a distance from the defect is from the nearest of that site and its H. r²SCAN and LAK are meta-GGAs, and HSE06 is a screened hybrid. A shift is a core electron's binding energy, as XPS sees it, less its element's mean in the perfect cell. An initial-state shift has no hole, and is that of the depth of r²SCAN's 1s level, for the metals too. A shift with the hole comes from the cost in total energy of taking an electron from one atom's O 1s, In 3d, Ga 2p or Zn 2p shell and out of the cell, while the valence electrons relax, without spin, and the atoms and the other core electrons are held. That cost less the 1s level's depth is set against its mean over eight O, or two atoms of that metal, drawn at random from the perfect cell, and the difference is added to the initial-state shift. A defect's cell is aligned with the perfect one on the levels of the half of the atoms that lie furthest from the defect. The atoms described are any hydroxyl's O, the nearest metal to any H on metal and, where electrons are trapped, the nearby metal or pair of metals whose spheres gain most s electrons in r²SCAN. Beside an H, those must also match the metals that hold the electrons in our DFT code. If that leaves no O or no metal, the most changed one is added, which is that within 4 Å whose 1s level the defect moves most, up or down. In, Ga and Zn count as bonded to O within 2.65, 2.35 and 2.5 Å, and to H within 2.45, 2.2 and 2.25, and H to O within 1.3.", "film's_making": "The film is modelled by 8 cubic, periodic and stoichiometric cells of 174 atoms, with no surface and no hydrogen of their own. A learned potential cooled each from a melt, at 10 K/ps from 1,900 to 700 K, at no pressure. r²SCAN relaxed the cells to zero pressure, though a cube keeps a shear stress of about 1 GPa, and aged them: it put a vacancy (neutral, and +2) or a proton at each O, or a hydride beside each metal atom, relaxed, undid that and relaxed again, and kept any form that was over 0.04 eV lower with no O–O or metal–metal bond. A wider search can still find lower ones. A sputtered or ALD film isn't made so, and its structure may differ.", "known_errors": "An initial-state shift can have the wrong sign beside a defect: in our first 450 or so defects, r²SCAN's hole added 0.4 to 1.0 eV at a hydroxyl, and took 0.3 to 1.0 eV from a metal with trapped electrons, 0.2 ± 0.1 from a hydride's metal and 0.1 ± 0.2 from an O beside a vacancy. Beside a charged defect that was alone, with no free carriers, the shifts would be roughly 0.2 eV higher for each positive charge and lower for each negative one, which can be 100% of them, and that isn't added. The few drawn atoms leave the zero of the shifts with a hole unsure by about 0.04 eV, or 8% of a shift of 0.5 eV. In five defects' cells, a cutoff of 600 eV or four k-points moved r²SCAN's shifts by at most 0.01 eV, or 2% of their mean size. Between gases, such shifts were within about 5% of those of PySCF with all electrons, though each metal had only two or three gases. No larger cell was tried, and no second code has repeated a film.", "lab_check": "Against hydroxyls' measured O 1s shifts in eight crystalline hydroxides and oxyhydroxides, r²SCAN's were 14% (0.16 eV) off on average, mostly too small, which passes our bar of 25%. LAK's and HSE06's were 12% off. In amorphous InGaZnO₄, ZnGa₂O₄ and ZnAl₂O₄, seven separations of O 1s from a metal's line, less the same in that metal's own oxide, were 92% (0.23 eV) off in r²SCAN, which misses that bar, though the sources themselves scatter by 0.1 to 0.3 eV. The shifts of metal–metal bonds in GaSe and InSe had the right sign and were 33% too small, but are too few for a test. No shift at a vacancy or a hydride was checked.", "series": "XPS shifts: added H atoms in amorphous In–Ga–Zn oxide (In:Ga:Zn = 2:3:1)", "cell": {"name": "cell 4, site 168", "atoms_with_no_defect": "In24 Ga36 Zn12 O102", "side_Å": 13.04, "film's_density_g/cm³": 5.81}, "charge": "−1", "hydrogen_is": "a hydroxyl", "atoms_within_4_Å_of_the_defect_or_described_below,_by_their_numbers_in_this_cell,_xyz_in_Å": "H 174: 0.00 0.00 0.00; O 137: 0.17 0.61 0.75; O 140: -0.74 -0.81 -1.49; Ga 50: -2.09 0.28 -0.93; In 21: 0.08 2.80 -0.18; In 15: 1.56 -0.70 2.22; O 168: -1.62 2.06 -1.04; O 141: -2.71 0.04 0.89; In 16: -1.20 0.46 2.59; O 148: 1.89 0.70 -2.08; O 99: 2.84 -0.48 0.64; Ga 42: 2.75 0.94 -0.50; Zn 61: 0.38 -0.05 -2.99; Zn 66: -0.30 -2.71 -1.34; O 135: -0.30 -1.49 2.63; Zn 67: -0.62 -2.86 1.26; O 100: 2.15 2.55 0.24; O 132: 0.97 1.24 3.18; In 6: 1.73 -3.81 -0.01", "about_this_form": ["Its H is bonded as at charge +1, and metals nearby trap the two further electrons. Except in Ga-rich films with no In, such forms nearly always lie over their site's form at +1 in HSE06, even with the Fermi level at the conduction edge.", "The film doesn't go back once this defect is undone, so its changes include a lasting rearrangement."], "atoms": [{"line": "O 1s of atom 137", "is": "a hydroxyl's O", "neighbours_(and_how_many_O_each_metal_has)": "In at 2.29 Å (6 O), In at 2.38 Å (5 O), In at 2.41 Å (6 O); H at 0.983 Å", "from_the_defect_Å": 0.98, "in_the_perfect_film": "Zn at 1.94 Å (4 O), Zn at 2.05 Å (5 O), In at 2.06 Å (5 O), In at 2.35 Å (5 O)", "moved_from_there_Å": 3.41, "initial-state_shift_in_r²SCAN_eV": 0.35, "of_which_the_change_from_the_perfect_film_eV": 0.04, "shift_with_the_hole_eV": {"r²SCAN": 0.73, "LAK": 0.88, "HSE06": 0.73}}, {"line": "In 3d of atom 6", "is": "a metal with a share of the trapped electrons", "neighbours": "O at 2.12, 2.19, 2.24 and 2.45 Å; nearest metal Zn at 2.67 Å", "from_the_defect_Å": 4.18, "in_the_perfect_film": "O at 2.05, 2.06, 2.12, 2.19 and 2.41 Å; nearest metal Zn at 2.91 Å", "moved_from_there_Å": 0.8, "s_electrons_gained_in_r²SCAN": 0.1, "initial-state_shift_in_r²SCAN_eV": 0.51, "of_which_the_change_from_the_perfect_film_eV": 0.21, "shift_with_the_hole_eV": {"r²SCAN": -0.01, "LAK": -0.01, "HSE06": -0.04}}, {"line": "Zn 2p of atom 66", "is": "a metal with a share of the trapped electrons", "neighbours": "O at 1.90, 1.96 and 2.08 Å; nearest metal Zn at 2.62 Å", "from_the_defect_Å": 3.04, "in_the_perfect_film": "O at 1.88, 1.97, 2.05, 2.08 and 2.50 Å; nearest metal In at 2.91 Å", "moved_from_there_Å": 0.31, "s_electrons_gained_in_r²SCAN": 0.06, "initial-state_shift_in_r²SCAN_eV": 0.92, "of_which_the_change_from_the_perfect_film_eV": 0.74, "shift_with_the_hole_eV": {"r²SCAN": 0.21, "LAK": 0.14, "HSE06": 0.18}}], "other_atoms_within_4_Å": {"columns": "the atom (and its neighbours), its distance from the defect in Å, its initial-state shift in r²SCAN, and the change in that from the perfect film, in eV", "rows": ["O 140 (GaZn2) 1.84 0.12 0.18", "Ga 50 (4 O) 2.30 -0.03 0.10", "In 21 (5 O, was 4 O) 2.80 -0.03 0.00", "In 15 (6 O, was 5 O) 2.80 0.22 0.12", "O 168 (In2Ga) 2.82 -0.26 -0.19", "O 141 (InGa2Zn) 2.86 0.82 -0.22", "In 16 (6 O, was 5 O) 2.89 0.11 -0.08", "O 148 (GaZn2) 2.90 -0.58 0.06", "O 99 (InGa2) 2.95 0.39 0.12", "Ga 42 (4 O) 2.95 -0.29 0.21", "Zn 61 (4 O) 3.02 -0.23 0.16", "O 135 (In3Zn, was In2Zn) 3.04 0.27 -0.05", "Zn 67 (3 O, was 4 O) 3.19 1.04 0.78", "O 100 (In3Ga, was In2Ga) 3.34 -0.17 0.08", "O 132 (In3Ga, was In2Ga) 3.55 0.23 0.41"]}, "initial-state_shifts_in_r²SCAN_of_the_cell's_101_O_other_than_a_hydroxyl's": {"mean_change_from_the_perfect_film_of_the_8_within_4_Å_eV": 0.05, "greatest_eV": {"here": 0.89, "at_the_same_sites_in_the_perfect_film": 1.05}, "number_over_+0.8_eV": {"here": 3, "at_the_same_sites_in_the_perfect_film": 1}}, "rough_addition_to_the_shifts_beside_the_defect_if_it_were_alone,_with_no_background_or_free_carriers,_as_a_point_charge_in_the_film's_calculated_static_permittivity_eV": -0.2, "mean_seconds_for_one_hole_on_16_vCPUs,_with_the_last_two_starting_from_r²SCAN's_orbitals": {"the start in PBEsol": 378, "r²SCAN": 469, "LAK": 527, "HSE06": 3288}, "run_times": ["r²SCAN ground state, with core levels and field gradients, in VASP, 2 runs (174 to 175 atoms): 486 to 665 s each on 16 vCPUs (AMD EPYC, Intel Xeon).", "single points with a core hole in r²SCAN, then LAK, then HSE06, in VASP, 3 runs (175 atoms): 4,487 to 4,806 s each on 16 vCPUs (AMD EPYC, Intel Xeon).", "LAK ground state, with core levels and field gradients, in VASP (175 atoms): 892 s on 16 vCPUs (AMD EPYC).", "HSE06 ground state, with core levels and field gradients, in VASP (175 atoms): 3,578 s on 16 vCPUs (Intel Xeon)."]}